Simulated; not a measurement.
{"formula": "Na2CeCdO4", "space_group": "P2/m", "property": "electric field gradients and quadrupole couplings", "method": {"name": "r²SCAN", "program": "dft", "known_error": "In our tests on 74 crystals, 83 quadrupole couplings of various elements lay typically 10% from the measured ones, and within 25% four times in five, though small ones can be far off."}, "notes": ["The gradients are for atoms at rest. Vzz is the tensor's principal value of largest size. A coupling is the size of eQVzz/h, for the isotope's tabulated quadrupole moment Q (Stone, IAEA, INDC(NDS)-0833, 2021). A site's number counts its element's sites in the structure's order.", "Spin–orbit coupling is left out, which can move the gradients at and beside Ce. In our tests it moved some heavy elements' by next to nothing, and Bi's in Bi₂Se₃ by over half.", "The remaining notes are on the crystal's structure and ground state.", "The gap of an oxide of Zn, Cd, In or tetravalent Sn in r²SCAN is often half the real one."], "structure": {"cell": {"a": 5.736, "b": 3.483, "c": 5.85, "beta": 109.12}, "sites": [["Na", "1a", 0, 0, 0], ["Na", "1e", 0.5, 0.5, 0], ["Ce", "1f", 0, 0.5, 0.5], ["Cd", "1g", 0.5, 0, 0.5], ["O", "2m", 0.2229, 0, 0.7239], ["O", "2n", 0.2487, 0.5, 0.2797]], "relaxed_in": "r²SCAN", "starting_structure": "a calculated one from the Alexandria database"}, "values": {"sites": {"Na1": {"Vzz_1e21_V_per_m2": -0.65, "asymmetry": 0.2, "Vzz_axis": "towards a neighbouring O", "isotope": "23Na", "quadrupole_coupling_size_MHz": 1.63, "highest_NQR_line_MHz": 0.82}, "Na2": {"Vzz_1e21_V_per_m2": -0.42, "asymmetry": 0.5, "Vzz_axis": "towards a neighbouring O", "isotope": "23Na", "quadrupole_coupling_size_MHz": 1.06, "highest_NQR_line_MHz": 0.554}, "Ce": {"Vzz_1e21_V_per_m2": 14.8, "asymmetry": 0.14}, "Cd": {"Vzz_1e21_V_per_m2": 4.29, "asymmetry": 0.44}, "O1": {"Vzz_1e21_V_per_m2": 1.67, "asymmetry": 0.59, "isotope": "17O", "quadrupole_coupling_size_MHz": 1.03, "highest_NQR_line_MHz": 0.292}, "O2": {"Vzz_1e21_V_per_m2": -2.87, "asymmetry": 0.47, "isotope": "17O", "quadrupole_coupling_size_MHz": 1.78, "highest_NQR_line_MHz": 0.512}}}, "ground_state": {"method": "r²SCAN", "program": "dft", "energy_above_hull_meV_per_atom": 21, "magnetic_order": "none"}, "run_times": {"this_property": ["r²SCAN single point with electric field gradients (8 atoms, 336 k-points): 37 s on 4 vCPUs (Intel Xeon)."]}}